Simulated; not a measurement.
{"formula": "C4H6O4", "space_group": "P2_1/c", "property": "relaxed structure and formation energy", "method": {"name": "r²SCAN+rVV10", "program": "dft", "known_error": "On molecular and organic crystals with hydrogen in our tests, none with a Hubbard U, it put 14 formation energies 0.1 eV per atom below their measured enthalpies, and made volumes 5% too small, on average. Its competing phases and elements may have used any of our builds. Put on one zero, their energies agreed within 0.13 meV per atom in nine of ten, but about one magnetic run in fifty ended in another state."}, "notes": ["The hull is built from a list of measured and predicted phases of these elements, in the same method. Most of those were relaxed by a learned potential and then loosely by DFT, which in a few left the potential's cell as it was.", "The formation energy leaves out zero-point energy, which matters with so much hydrogen.", "The cohesive energy is relative to free atoms, and not to free molecules.", "An organic compound can lie far above the hull and still keep, since its bonds change only over high barriers.", "A label such as C1 counts that element's sites, in the structure's order.", "The formation energy is relative to graphite, H₂ molecules and O₂ molecules.", "In a crystal of molecules, the gap in r²SCAN+rVV10 was typically 35 to 45% narrower than by G₀W₀ in our tests."], "caution": "Some of these results are doubtful; see the notes after them.", "structure": {"cell": {"a": 5.348, "b": 8.669, "c": 4.879, "beta": 95.16}, "sites": [["C", "4e", 0.0847, 0.0674, 0.4751], ["C", "4e", 0.2634, 0.0338, 0.264], ["H", "4e", 0.0248, 0.6691, 0.0959], ["H", "4e", 0.1941, 0.1042, 0.6635], ["H", "4e", 0.4503, 0.618, 0.3973], ["O", "4e", 0.2492, 0.5809, 0.6151], ["O", "4e", 0.4367, 0.1407, 0.2526]], "relaxed_in": "r²SCAN+rVV10", "before_relaxation": {"source": "a measured one from the Crystallography Open Database", "space_group": "P2_1/c", "cell": {"a": 5.479, "b": 8.794, "c": 5.044, "beta": 92.5}, "sites": [["C", "4e", 0.0821, 0.067, 0.4739], ["C", "4e", 0.2607, 0.0341, 0.2635], ["H", "4e", 0.018, 0.6534, 0.081], ["H", "4e", 0.1714, 0.0944, 0.6372], ["H", "4e", 0.474, 0.618, 0.379], ["O", "4e", 0.2512, 0.5778, 0.621], ["O", "4e", 0.4284, 0.1407, 0.2495]]}}, "values": {"formation_energy_eV_per_atom": -0.739, "energy_above_hull_meV_per_atom": 96, "cohesive_energy_eV_per_atom": 4.76, "band_gap_eV": 5.7, "gap_is_direct": true, "least_direct_gap_eV": 5.7, "density_g_per_cm3": 1.74, "volume_Å3_per_atom": 8.05, "magnetic_order": "none", "dimensions_of_bonding": 0, "is_polar": false, "nearest_neighbours_Å": {"H–O": 1.01, "C–H": 1.09, "C–O": 1.23}, "neighbours": {"C1": "2 H at 1.09 and 1.10 Å (105° apart) and 2 C at 1.50 and 1.51 Å (C–C–C 113°)", "C2": "2 O at 1.23 and 1.32 Å (123° apart) and 1 C at 1.50 Å", "H1 and H2": "1 C at 1.09 to 1.10 Å", "H3": "1 O at 1.01 Å, facing 1 O at 1.61 Å (O–H···O 175°)", "O1": "1 C at 1.23 Å", "O2": "1 H at 1.01 Å and 1 C at 1.32 Å"}, "lowest_mixture_of_other_formulas": [{"formula": "H2O", "space_group": "R-3", "share_of_atoms": 0.643, "formation_energy_eV_per_atom": -1.067, "structure_is_from": "the Materials Project"}, {"formula": "C", "share_of_atoms": 0.25}, {"formula": "CO2", "space_group": "Pa-3", "share_of_atoms": 0.107, "formation_energy_eV_per_atom": -1.384, "structure_is_from": "the Materials Project"}], "energy_above_that_mixture_meV_per_atom": 96}, "measured": ["Measured at 180 K: a = 5.479 Å, b = 8.794 Å, c = 5.044 Å and β = 92.50° (Bhattacharya et al., Crystal Growth & Design, 2013; COD 4508000). The relaxed volume is 7.2% smaller. In the measured cell, the relaxed fractional coordinates put every atom but H within 0.05 Å of its measured place, and every H within 0.20 Å. A measured place of H is often rough, above all where it was found with X-rays, which hardly see H and put it too near the atom that it is bonded to.", "The measured lattice energy is 130.3 kJ/mol (quoted by Bowskill et al., Journal of Chemical Theory and Computation, 2024).", "Measured: volume 8.63 Å³/atom (140 K, diffraction).", "Measured: volume 8.67 Å³/atom (180 K, diffraction).", "Measured: volume 8.72 Å³/atom (220 K, diffraction)."], "notes_on_the_results": {"notes": ["DFT reaches this structure both by itself and after a learned potential has taken the relaxation's first steps. No distortion of lower symmetry was looked for, except any that an order of spins or orbitals brings, so the crystal may be unstable against one.", "Its volume ends 7% smaller than in the measured structure from which it began. The calculation leaves out thermal and zero-point expansion.", "The strongest bonds, judged by their lengths, form separate C₄H₆O₄ groups, and the shortest contact between those is H–O at 1.61 Å. Between atoms other than H it is O–O at 2.62 Å.", "Learned potentials relaxed some other structures of this formula and put them higher, and DFT didn't calculate them, so one may still be lower.", "The relaxed crystal is itself among the listed phases, and the Materials Project or the COD lists a sample in its space group.", "No moments survive from a start with parallel spins.", "The band gap is direct, at the zone-boundary point k = (0.5, 0, 0). The valence bands are as high at a point near k = (0.5, 0, −0.11), to within 0.01 eV. Here k is in the reciprocal axes of the conventional cell."]}, "run_times": {"relaxation_and_ground_state": ["r²SCAN+rVV10 single point, 2 runs (28 atoms, spin-polarised): 7 s (36 k-points) and 7 s (40 k-points) on 16 vCPUs (AMD EPYC).", "r²SCAN+rVV10 relaxation, 5 runs (28 atoms): from 6 s (40 k-points, 2 steps) to 16 s (36 k-points, 15 steps) on 16 vCPUs (AMD EPYC), summing to 51 s.", "r²SCAN+rVV10 single point with band energies, 3 runs (28 atoms, 40 k-points): from 6 s (bands at 46 k-points) to 10 s (bands at 102 k-points) on 16 vCPUs (AMD EPYC), summing to 22 s.", "Together these used 23 vCPU-minutes."]}}